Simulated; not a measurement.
{"formula": "MgAl2S4", "space_group": "R-3m", "property": "point defect", "of": {"defect": "Si on Al's site"}, "method": {"name": "HSE06 supercell at one k-point, with the atoms held where r²SCAN+rVV10 left them after a search in PBEsol, and corrected for its size", "program": "VASP 6.6.1, with our DFT code for the band gap and the permittivities, and pydefect 0.10.1 for the correction"}, "notes": ["Charges from +1 to −1 were calculated, in a supercell of 49 atoms whose images lie 9.8 Å apart. There, at one mean-value k-point, away from Γ, VASP relaxed twelve defect structures with PBEsol, and then, with r²SCAN+rVV10, the best at each charge that the defect held. A relaxation stops, often at its first step in the second functional, once it is predicted to gain under 4 meV more in the first or 8 meV in the second, and that gain is counted. One that runs out of steps may have up to 50 meV left. The size correction (after Kumagai and Oba) uses a static permittivity of 5.8 to 8.6 by axis.", "Only the nearest neighbours are listed, so longer bonds may be left out.", "The remaining notes are on the crystal's structure and ground state.", "The gap in r²SCAN+rVV10 is typically 20 to 30% too narrow, by our tests."], "caution": "Some of these results are doubtful; see the notes after them.", "values": {"host_band_gap_eV": 2.98, "stable_charges": [1, -1], "transition_levels": [{"charges": "+1/-1", "above_valence_band_eV": 1.84, "below_conduction_band_eV": 1.14}]}, "structure": {"cell": {"a": 3.685, "c": 36.643}, "sites": [["Mg", "3a", 0, 0, 0], ["Al", "6c", 0, 0, 0.2369], ["S", "6c", 0, 0, 0.1224], ["S", "6c", 0, 0, 0.2957]], "relaxed_in": "r²SCAN+rVV10", "starting_structure": "a calculated one from the Materials Project"}, "ground_state": {"method": "r²SCAN+rVV10", "program": "our DFT code", "energy_above_hull_meV_per_atom": 38, "magnetic_order": "none"}, "notes_on_the_results": {"notes": ["VASP then ran HSE06 on three of the defect's structures and on the perfect cell, with the atoms held. Those are the states that were stable in r²SCAN or might become so, and the hybrid hasn't tested any other charge. The valence-band top is the perfect cell's highest level, moved by r²SCAN's step from its k-point to the true top, and the gap of 3.0 eV is HSE06's by our DFT code.", "As the Fermi level rises through the gap, the defect's charge goes from +1 to −1. (+1/−1) lies 1.84 eV above the valence-band top and 1.14 eV below the conduction-band bottom. It takes more than one electron at once (negative U), and there the charge 0 lies 0.23 eV higher.", "Counting from the valence-band top, the study from r²SCAN+rVV10's energies, in the same gap, has (+1/−1) at 1.84 eV.", "At a charge of +1, it has 4 S at 2.04 to 2.23 Å, where Al had 4 S at 2.16 to 2.33 Å. At a charge of −1, it has 3 S at 2.08 to 2.36 Å, where Al had 4 S at 2.16 to 2.33 Å (of which 1 S is now 3.78 Å away), and lies 1.3 Å off the site.", "HSE06 often makes so wide a gap too narrow, by a few tenths of an eV or, in the widest, by over 2 eV, so levels may lie further from one edge or both than is given, and one just inside the true gap may be missed.", "The remaining notes are on the crystal's structure and ground state.", "The crystal lies 38 meV per atom above another structure of this formula, a measured one (COD 1536643) in space group Pnma."], "on_the_method": {"known_error": "Twenty donors' levels were 0.13 eV from measured ones on average, but the eight deeper than 0.1 eV were 0.3 off and the worst 1.2."}}, "run_times": {"this_property": ["Our DFT code, r²SCAN single point, 2 runs (7 atoms): 4 s (100 k-points) and 5 s (256 k-points) on 4 vCPUs (AMD EPYC).", "Our DFT code, r²SCAN single point with band energies, 2 runs (7 atoms, 100 k-points): 4 s (bands at 19 k-points) and 5 s (bands at 59 k-points) on 4 vCPUs (AMD EPYC).", "Our DFT code, HSE06 single point with band energies (7 atoms, 100 k-points, bands at 2 k-points): 28 s on 16 vCPUs (AMD EPYC).", "Our DFT code, r²SCAN single point with band energies (7 atoms, 128 k-points, bands at 4 k-points): 8 s on 4 vCPUs (AMD EPYC).", "Our DFT code, r²SCAN DFPT Γ-point phonons, permittivity and Born charges with their ground state (7 atoms, 121 k-points, further k-points of its own for the field's response): 15 s on 16 vCPUs (AMD EPYC).", "pydefect, finite-size charge corrections, 13 runs: 2 to 3 s each on 4 vCPUs (AMD EPYC), summing to 29 s.", "Its runs, timed or not, include those on the perfect crystal, and the semilocal search for the defect's structures."]}}